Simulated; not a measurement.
{"formula": "RbSO2F", "space_group": "P2_1/m", "property": "large polarons", "method": {"name": "r²SCAN, by Fröhlich's model and Feynman's solution of it, from the band masses, the Born charges and the vibrations at Γ", "program": "dft", "known_error": "In our tests on six simple semiconductors and halides, the electrons' coupling lay within 20% of the value that follows from measurements in five (listed by Devreese, arXiv:cond-mat/0004497) and was half of it in CuCl (whose measured phonon we took from memory), and holes, edges of d or f bands and compounds of Pb, Bi or Po weren't tested."}, "notes": ["Masses are in electron masses, at the polar phonons' energy from each band edge, and α is the Fröhlich coupling. The model leaves out short-range forces, which can trap a carrier whatever its α.", "Here k is in the reciprocal vectors of the cell that is given.", "The remaining notes are on the crystal's structure and ground state.", "The gap in r²SCAN is typically 20 to 30% too narrow, by our tests."], "values": {"electron_frohlich_coupling": 11.8, "electron_polaron_binding_meV": null, "electron_polaron_mass_m_e": null, "hole_frohlich_coupling": 13.3, "hole_polaron_binding_meV": null, "hole_polaron_mass_m_e": null, "mean_longitudinal_polar_phonon_meV": 29}, "structure": {"cell": {"a": 4.78, "b": 5.918, "c": 7.058, "beta": 106.19}, "sites": [["Rb", "2e", 0.1623, 0.25, 0.2852], ["S", "2e", 0.3966, 0.25, 0.8243], ["O", "4f", 0.3308, 0.0447, 0.7026], ["F", "2e", 0.7831, 0.25, 0.8737]], "relaxed_in": "r²SCAN", "starting_structure": "a calculated one from the Materials Project"}, "ground_state": {"method": "r²SCAN", "program": "dft", "energy_above_hull_meV_per_atom": 53, "magnetic_order": "none"}, "notes_on_the_results": {"notes": ["ε∞ is 2.20 and ε₀ is 4.95, and 1/ε∞ − 1/ε₀, as a mean over directions, is 0.251. The longitudinal polar modes that screen most lie between 14 and 74 meV. One mean stands for them only roughly.", "Electrons, at the zone-boundary point k = (0.5, 0, −0.5): the conductivity mass is 1.8, and α uses ⟨√m⟩² = 3.9. Summed over the polar modes, α is 11.78, and with a mean phonon of 27 meV the length √(ħ/2mω) is 6.0 Å. The polaron is bound by 483 meV, and its mass is 1400. With the band's anisotropy, the coupling adds to the polaron's mass, to first order, as α = 20.51 would in a round band. By direction and band, the masses run from about 0.64 to 45 or more, so one mass stands for them only roughly. The polaron's binding and mass count as no value, since so strongly coupled a carrier may well trap itself and hop, which a large polaron's model doesn't describe.", "Holes, at a point near k = (0.5, 0.2, −0.5): the conductivity mass is 4.4, and α uses ⟨√m⟩² = 5.1. Summed over the polar modes, α is 13.28, and with a mean phonon of 29 meV the length √(ħ/2mω) is 5.1 Å. The polaron is bound by 620 meV, and its mass is 2800. With the band's anisotropy, the coupling adds to the polaron's mass, to first order, as α = 16.49 would in a round band. By direction and band, the masses run from about 2.1 to 19 or more, so one mass stands for them only roughly. The polaron's binding and mass count as no value, since so strongly coupled a carrier may well trap itself and hop, which a large polaron's model doesn't describe.", "Each band within 0.12 eV of an edge is calculated out to 0.4 Å⁻¹ from it, and interpolated smoothly between the calculated directions. The conductivity mass is from the carriers' mean squared speed in those bands, by Boltzmann's weights. Their kT is set to two fifths of the phonons' energy, so that a parabolic band's current would be carried at that energy.", "For the coupling and the range of masses, a band is taken as a parabola in each direction, which understates α and the polaron's mass where it flattens further out. Where it doesn't reach the phonons' energy, the parabola is fitted where it comes nearest to that, and is rough. In the coupling, a split-off band counts by its Boltzmann factor at 300 K, or is left out if it's over 0.04 eV away and flat in some direction. A polaron's mass is the conductivity mass times the factor that Feynman's whole solution gives for the ellipsoid that best fits its band."]}, "run_times": {"this_property": ["r²SCAN DFPT Γ-point phonons, permittivity and Born charges with their ground state (10 atoms, 48 k-points, further k-points of its own for the field's response): 34 s on 4 vCPUs (Intel Xeon 6975P-C).", "r²SCAN single point with band energies, 2 runs (10 atoms, 48 k-points): 9 s (bands at 10 k-points) and 15 s (bands at 105 k-points) on 4 vCPUs (Intel Xeon).", "r²SCAN single point with band energies (10 atoms, 48 k-points, bands at 196 k-points): 7 s on 16 vCPUs (AMD EPYC).", "Together these used 5.7 vCPU-minutes."]}}